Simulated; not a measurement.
{"material": "amorphous Ga₂O₃", "defect": "In in place of Ga", "method": "These results are calculated by density functional theory, in the hybrid HSE06 unless a key names another functional. The film is modelled by 6 periodic cells, with no surface, which were chosen from 8 for a low energy and a wide gap. First the learned potential PET-MAD-S 1.6 quenched them from the melt at about 50 K/ps, with springs to keep hot anions from pairing. r²SCAN then aged each by keeping whichever of over 100 local disturbances lowered it, and r²SCAN+rVV10 relaxed it to zero stress. Plain r²SCAN then relaxed its atoms once more. Each site is a random Ga atom of a cell. The film only relaxes about the defect, and isn't melted or annealed with it, so an impurity that was there during growth may be bonded otherwise. Our plane-wave PAW DFT code relaxed each charge at fixed volume and spin, first in r²SCAN (500 eV) from distorted starts and from the neighbouring charges' structures, and then in HSE06 (450 eV) from the best of those, at the k-point (¼, ¼, ¼), with Γ too for the band edges. Spin–orbit coupling and zero-point motion are left out. Charged cells have Kumagai and Oba's correction, and vertical levels that of Gake et al., both in our own code, with the film's dielectric constants from perturbation theory in r²SCAN, at Γ in one to three of its cells.", "known_error": "In our tests, mostly on vacancies, H and main-group guests in oxides and nitrides, a site's thermodynamic level in HSE06 moved by 0.05 eV in VASP at the same structures (root mean square), by 0.2 in a cell four times as large, and by 0.2 with 60% more starts, which moved a mean of six sites by 0.1. Most hardly moved, and a few by 1 eV or more. Those starts moved HSE06's vertical levels by 0.4 eV, and formation energies in both HSE06 and r²SCAN by 0.2, apart from two sites in Si₃N₄. Where we compared them, HSE06's gaps of such cells lay from about 1.5 eV under measured ones (SiO₂ and AlN) to about 1 over (Nb₂O₅), so whether a level near an edge is in a real film's gap isn't settled.", "check_against_measurements": "In HSE06, eleven vertical levels in amorphous oxides were 0.9 eV from measured absorption, photoemission and detrapping energies (root mean square), which misses our bar of 0.6, though an absorption also has the attraction that these leave out. The error in a change was 1.2 eV, against 2.1 for predicting none. HSE06's thermodynamic levels in two silicate glasses failed against redox potentials in melts: under 80% of pairs were in order, and changes were worse than predicting none. A melt compensates each charge and these cells don't, and the errors follow the defect's charge, by about 1 eV for each unit.", "definitions": "A level is the Fermi level at which two relaxed charges are equal in energy, whatever barrier lies between them. A vertical level keeps the atoms of its first charge, and has no attraction between electron and hole. Each method's edges are its own highest filled and lowest empty levels of the same cell with nothing added. They can be tail states, and they and the film's own traps can lie on the miscoordinated atoms that a fast quench leaves. U is the level at which a charge gains an electron less that at which it loses one. It is given only at sites where every carrier is on or beside the defect, and the spin on the In changes in both steps with no bond between anions made or broken, so its mean needn't be the difference of the mean levels. A carrier counts as spread if under about half of it lies in a sphere of 15 atoms' volume. So small a cell can't hold a shallow, hydrogen-like state. A state with no unpaired electron is spin-restricted. Each method has its own state of each charge, which is the lowest that it found, except that one with a spread carrier has to be 0.7 eV lower to count, and one with a carrier trapped elsewhere 0.5 eV. Charges that weren't tried can be lower, as the film itself can trap further carriers. A bond is any contact within 0.45 Å of the covalent radii's sum that no third atom bridges at over 80°. Formation energies have the Fermi level at the method's own valence edge, and exchange atoms with tetragonal In and α-Ga. They leave out what the glass itself gained, where undoing the defect shows a gain. If the In held all the change, its formal valence would be the charge plus 3. An atom's spin or share is that in its Voronoi cell.", "charges_tried": ["+1", "0", "−1", "−2"], "site": "2 of 6", "place_angstrom": [3.27, 7.55, 3.47], "bonds_of_the_Ga_that_was_there_in_r2scan": "O at 1.88, O at 1.93, O at 1.94, O at 1.95, O at 1.98 Å", "the_host_cells_atoms_by_number_of_bonds_in_r2scan": {"Ga": {"4": 19, "5": 19, "6": 4}, "O": {"2": 2, "3": 53, "4": 8}}, "structure_before_relaxing_made_from_the_r2scan_host": {"lattice_angstrom": [[10.772, 0.074, 0.26], [0.074, 10.744, 0.221], [0.26, 0.223, 10.659]], "positions_angstrom": {"Ga1": [8.66, 9.15, 8.93], "Ga2": [5.09, 0.14, 0.2], "Ga3": [2.61, 4.61, 4.23], "Ga4": [6.27, 3.37, 10.54], "Ga5": [1.39, 2.46, 10.1], "Ga6": [2.58, 6.67, 6.36], "Ga7": [7.23, 2.0, 4.93], "Ga8": [5.84, 1.56, 8.2], "Ga9": [10.03, 5.46, 1.34], "Ga10": [8.7, 2.37, 1.81], "Ga11": [0.92, 3.1, 2.36], "Ga12": [4.63, 1.23, 5.63], "Ga13": [4.9, 5.85, 9.79], "Ga14": [5.24, 5.26, 2.27], "Ga15": [0.95, 8.96, 5.02], "Ga16": [7.4, 4.46, 7.57], "Ga17": [3.65, 9.39, 5.98], "Ga18": [5.76, 6.94, 7.0], "Ga19": [5.61, 9.08, 8.8], "Ga20": [10.11, 10.98, 7.26], "Ga21": [9.74, 5.95, 9.29], "Ga22": [10.93, 10.79, 10.36], "Ga23": [0.41, 8.39, 1.91], "Ga24": [4.31, 2.28, 2.69], "Ga25": [1.49, 1.57, 4.85], "Ga26": [2.95, 7.79, 0.25], "Ga27": [2.09, 5.26, 9.38], "Ga28": [6.81, 7.63, 3.38], "Ga29": [5.12, 10.07, 3.13], "Ga30": [4.14, 4.08, 7.22], "Ga31": [7.16, 9.95, 5.97], "Ga32": [2.99, 10.2, 9.19], "Ga33": [10.86, 6.23, 4.3], "Ga34": [8.72, 1.88, 9.46], "Ga35": [8.7, 7.21, 5.88], "Ga36": [10.79, 3.38, 7.6], "Ga37": [7.86, 4.56, 4.27], "Ga38": [0.92, 8.17, 8.23], "Ga39": [8.25, 9.91, 1.34], "Ga40": [9.87, 0.3, 3.76], "Ga41": [7.17, 7.0, 0.48], "O42": [4.91, 7.31, 8.68], "O43": [9.12, 5.75, 4.71], "O44": [6.49, 4.9, 9.56], "O45": [9.9, 7.72, 8.8], "O46": [0.0, 9.32, 3.41], "O47": [5.4, 2.18, 4.23], "O48": [10.19, 9.26, 0.9], "O49": [7.25, 8.33, 9.73], "O50": [1.88, 8.6, 6.65], "O51": [7.67, 6.41, 7.15], "O52": [7.63, 8.35, 4.84], "O53": [10.49, 6.78, 2.52], "O54": [9.76, 1.83, 7.86], "O55": [1.87, 6.68, 4.57], "O56": [4.22, 7.48, 5.95], "O57": [7.63, 2.39, 0.34], "O58": [6.4, 0.94, 6.41], "O59": [3.78, 5.7, 3.22], "O60": [2.92, 0.62, 5.48], "O61": [0.81, 2.96, 5.79], "O62": [2.79, 2.83, 3.59], "O63": [4.08, 10.0, 7.77], "O64": [4.41, 2.29, 7.21], "O65": [3.24, 6.23, 10.67], "O66": [2.99, 4.82, 6.01], "O67": [8.68, 9.83, 7.24], "O68": [0.93, 4.59, 3.46], "O69": [6.25, 10.74, 9.34], "O70": [5.49, 6.38, 0.83], "O71": [2.75, 9.14, 4.31], "O72": [7.65, 3.6, 5.84], "O73": [6.44, 10.37, 1.71], "O74": [6.34, 8.75, 7.12], "O75": [7.81, 8.09, 1.88], "O76": [0.24, 10.02, 8.37], "O77": [5.3, 10.18, 4.97], "O78": [8.8, 10.69, 10.13], "O79": [8.27, 0.46, 4.75], "O80": [1.9, 0.68, 9.81], "O81": [10.39, 1.86, 10.51], "O82": [0.31, 10.75, 5.48], "O83": [5.05, 8.21, 3.03], "O84": [5.1, 2.04, 10.06], "O85": [1.62, 6.39, 7.92], "O86": [5.66, 5.04, 6.9], "O87": [9.98, 3.72, 1.88], "O88": [4.32, 9.54, 10.5], "O89": [10.46, 7.62, 5.7], "O90": [0.43, 1.56, 3.26], "O91": [6.69, 5.75, 3.37], "O92": [9.4, 4.57, 8.15], "O93": [3.77, 4.57, 8.93], "O94": [4.09, 0.6, 1.95], "O95": [7.28, 2.7, 8.48], "O96": [0.46, 5.71, 10.17], "O97": [2.0, 8.68, 9.66], "O98": [8.96, 0.56, 2.13], "O99": [8.76, 5.98, 10.94], "O100": [7.85, 2.97, 3.35], "O101": [5.19, 3.55, 1.62], "O102": [2.24, 8.05, 1.91], "O103": [1.3, 3.58, 8.66], "O104": [1.89, 3.05, 0.83], "In105": [3.27, 7.55, 3.47]}}, "gap_in_hse06_ev": 3.72, "gap_in_r2scan_ev": 2.51, "levels": [{"charges": "+1/0", "above_valence_edge_in_hse06_ev": 0.57, "below_conduction_edge_in_hse06_ev": 3.15, "above_valence_edge_in_r2scan_ev": -0.1, "notes_on_hse06": ["Here the spin changes on the atoms beside the In, and hardly on the In itself."]}, {"charges": "0/−1", "above_valence_edge_in_hse06_ev": null, "below_conduction_edge_in_hse06_ev": null, "notes_on_hse06": ["Here there is no value, as a carrier is spread over the cell at charge −1."]}, {"charges": "−1/−2", "above_valence_edge_in_hse06_ev": null, "below_conduction_edge_in_hse06_ev": null, "notes_on_hse06": ["Here there is no value, as a carrier is spread over the cell at charge −1."]}, {"charges": "0/−2", "above_valence_edge_in_hse06_ev": 4.25, "below_conduction_edge_in_hse06_ev": -0.53, "above_valence_edge_in_r2scan_ev": 3.31, "notes_on_hse06": ["Here it lies above the conduction edge, so charge −2 is at best metastable."]}], "vertical_levels": [{"from_charge": "+1", "to_charge": "0", "above_valence_edge_in_hse06_ev": 2.06, "below_conduction_edge_in_hse06_ev": 1.66}, {"from_charge": "−2", "to_charge": "−1", "above_valence_edge_in_hse06_ev": 1.91, "below_conduction_edge_in_hse06_ev": 1.81}], "states_in_hse06": [{"charge": "+1", "unpaired_electrons": 1, "carriers": "on or beside the defect", "lowest_of_the_charges_tried_at_fermi_levels": "below 0.57 eV", "formation_energy_in_r2scan_ev": 0.76, "correction_included_in_hse06_ev": 0.28, "bonds_of_the_added_In": "O at 2.07, O at 2.09, O at 2.13, O at 2.19, O at 2.21, O at 2.38 Å", "atoms_with_most_spin": [{"atom": "O60", "spin": 0.48, "from_the_added_atom_angstrom": 4.3, "bonds": "Ga at 1.87, Ga at 1.89, Ga at 2.20 Å"}, {"atom": "O71", "spin": 0.46, "from_the_added_atom_angstrom": 2.2, "bonds": "Ga at 1.96, Ga at 2.02, In at 2.21 Å"}], "other_minima": [{"uncorrected_energy_over_this_in_hse06_ev": -0.13, "unpaired_electrons": 1, "carriers": "some trapped elsewhere in the film"}], "unpaired_electrons_tried_in_either_method": [1], "starts": {"HSE06": 3, "r²SCAN": 11}, "largest_force_ev_per_angstrom": 0.026, "relaxed_positions_of_atoms_that_moved_over_0.15_angstrom": {"Ga3": [2.79, 4.38, 4.26], "Ga14": [5.41, 5.2, 2.33], "Ga15": [0.92, 8.96, 5.18], "Ga17": [3.78, 9.31, 6.09], "Ga28": [7.02, 7.67, 3.43], "Ga29": [5.3, 10.13, 3.11], "Ga33": [10.99, 6.06, 4.13], "Ga35": [8.84, 7.32, 6.06], "Ga37": [8.03, 4.66, 4.4], "Ga38": [0.72, 8.16, 8.08], "O43": [9.36, 5.86, 4.88], "O45": [9.81, 7.74, 9.08], "O46": [-0.08, 9.22, 3.58], "O48": [10.23, 9.38, 1.01], "O50": [2.03, 8.62, 6.73], "O52": [7.79, 8.39, 4.91], "O55": [1.6, 6.97, 4.64], "O56": [4.17, 7.42, 5.8], "O59": [3.93, 5.52, 3.34], "O62": [2.87, 2.67, 3.6], "O67": [8.51, 9.93, 7.37], "O68": [1.18, 4.54, 3.39], "O71": [2.73, 9.45, 4.43], "O74": [6.2, 8.74, 7.03], "O83": [5.29, 8.27, 3.06], "O89": [10.42, 8.06, 6.48], "O91": [6.87, 5.79, 3.42], "O100": [7.95, 3.08, 3.44], "In105": [3.41, 7.54, 3.55]}}, {"charge": "0", "unpaired_electrons": 0, "lowest_of_the_charges_tried_at_fermi_levels": "above 0.57 eV", "formation_energy_in_r2scan_ev": 0.66, "bonds_of_the_added_In": "O at 2.05, O at 2.09, O at 2.10, O at 2.15, O at 2.25, O at 2.45 Å", "unpaired_electrons_tried_in_either_method": [0], "starts": {"HSE06": 1, "r²SCAN": 8}, "largest_force_ev_per_angstrom": 0.049, "relaxed_positions_of_atoms_that_moved_over_0.15_angstrom": {"Ga3": [2.75, 4.36, 4.26], "Ga11": [1.0, 2.95, 2.3], "Ga14": [5.39, 5.19, 2.34], "Ga26": [2.78, 7.82, 0.17], "Ga28": [7.0, 7.65, 3.41], "Ga29": [5.27, 10.09, 3.11], "Ga33": [10.95, 5.98, 4.13], "Ga35": [8.81, 7.3, 6.05], "Ga37": [7.99, 4.63, 4.41], "Ga38": [0.7, 8.16, 8.04], "O43": [9.32, 5.82, 4.89], "O45": [9.79, 7.73, 9.06], "O46": [-0.15, 9.16, 3.54], "O52": [7.77, 8.37, 4.89], "O55": [1.55, 6.84, 4.66], "O59": [3.9, 5.5, 3.33], "O62": [2.87, 2.66, 3.57], "O67": [8.51, 9.96, 7.36], "O68": [1.16, 4.5, 3.34], "O80": [1.91, 0.66, 9.65], "O83": [5.28, 8.24, 3.03], "O89": [10.39, 8.05, 6.45], "O91": [6.85, 5.76, 3.42], "O97": [1.89, 8.68, 9.54], "O100": [7.94, 3.05, 3.44], "O104": [1.94, 2.92, 0.77]}}, {"charge": "−1", "unpaired_electrons": 1, "carriers": "some spread over the cell", "bonds_of_the_added_In": "O at 2.06, O at 2.10, O at 2.10, O at 2.15, O at 2.26, O at 2.46 Å", "atoms_with_most_spin": [{"atom": "Ga28", "spin": 0.03, "from_the_added_atom_angstrom": 3.6, "bonds": "O at 1.82, O at 1.86, O at 1.86, O at 1.90 Å"}], "other_minima": [{"uncorrected_energy_over_this_in_hse06_ev": 0.91, "unpaired_electrons": 1, "carriers": "on or beside the defect"}], "unpaired_electrons_tried_in_either_method": [1], "starts": {"HSE06": 3, "r²SCAN": 18}, "largest_force_ev_per_angstrom": 0.012, "relaxed_positions_of_atoms_that_moved_over_0.15_angstrom": {"Ga3": [2.75, 4.35, 4.26], "Ga11": [1.01, 2.95, 2.29], "Ga14": [5.4, 5.18, 2.34], "Ga26": [2.78, 7.82, 0.17], "Ga28": [7.01, 7.66, 3.42], "Ga29": [5.28, 10.09, 3.11], "Ga32": [2.95, 10.12, 9.06], "Ga33": [10.96, 5.98, 4.13], "Ga35": [8.82, 7.29, 6.06], "Ga37": [8.0, 4.63, 4.41], "Ga38": [0.69, 8.16, 8.03], "O43": [9.33, 5.82, 4.91], "O45": [9.79, 7.75, 9.07], "O46": [-0.16, 9.16, 3.55], "O52": [7.79, 8.38, 4.9], "O55": [1.55, 6.85, 4.67], "O59": [3.9, 5.49, 3.34], "O62": [2.86, 2.65, 3.57], "O67": [8.51, 9.97, 7.37], "O68": [1.17, 4.5, 3.33], "O71": [2.66, 9.27, 4.32], "O83": [5.28, 8.24, 3.03], "O89": [10.4, 8.07, 6.47], "O91": [6.86, 5.77, 3.42], "O97": [1.89, 8.67, 9.53], "O100": [7.95, 3.05, 3.45], "O104": [1.95, 2.93, 0.77]}}, {"charge": "−2", "unpaired_electrons": 0, "carriers": "on or beside the defect", "formation_energy_in_r2scan_ev": 7.29, "correction_included_in_hse06_ev": 0.32, "bonds_of_the_added_In": "O at 2.10, O at 2.20, O at 2.21, O at 2.49, Ga at 2.65 Å", "unpaired_electrons_tried_in_either_method": [0, 2], "starts": {"HSE06": 1, "r²SCAN": 30}, "largest_force_ev_per_angstrom": 0.036, "relaxed_positions_of_atoms_that_moved_over_0.15_angstrom": {"Ga3": [2.54, 3.97, 4.58], "Ga9": [10.0, 5.32, 1.27], "Ga11": [1.0, 2.88, 2.34], "Ga14": [4.95, 5.38, 2.57], "Ga15": [0.93, 8.77, 5.05], "Ga23": [0.26, 8.34, 1.94], "Ga24": [4.37, 2.5, 2.78], "Ga25": [1.48, 1.31, 4.78], "Ga26": [2.77, 7.86, 0.17], "Ga28": [6.92, 7.75, 3.42], "Ga29": [5.3, 10.35, 3.19], "Ga33": [10.96, 5.93, 4.1], "Ga35": [8.81, 7.25, 6.01], "Ga38": [0.7, 8.17, 8.02], "Ga40": [9.79, 0.17, 3.78], "O43": [9.28, 5.79, 4.82], "O45": [9.8, 7.75, 9.07], "O46": [-0.22, 9.1, 3.53], "O47": [5.51, 1.78, 4.12], "O52": [7.75, 8.37, 4.93], "O53": [10.49, 6.63, 2.44], "O55": [1.46, 6.81, 4.71], "O57": [7.74, 2.52, 0.33], "O59": [4.25, 4.16, 3.82], "O60": [2.93, 0.54, 5.62], "O61": [1.04, 2.92, 5.69], "O62": [2.6, 2.33, 3.55], "O66": [2.88, 4.82, 6.17], "O67": [8.53, 10.01, 7.38], "O68": [1.21, 4.46, 3.37], "O73": [6.51, 10.54, 1.65], "O83": [5.32, 8.52, 3.01], "O89": [10.35, 8.06, 6.47], "O90": [0.27, 1.45, 3.27], "O91": [6.71, 5.87, 3.46], "O94": [4.2, 0.74, 1.93], "O96": [0.42, 5.54, 10.12], "O97": [1.9, 8.68, 9.51], "O102": [2.05, 8.22, 1.79], "In105": [3.44, 7.43, 3.32]}}]}